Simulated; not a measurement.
{"series": "on several surfaces: first SiH₂I₂ binds at X–H and loses I as HI; and in this step NH₃ replaces the grafted group's I with NH₂, releasing HI", "what_changes": "the surface", "about": "These values are gathered from the members' own records, and the series may have further members that aren't given here. A pair of members is compared in the methods that have both. The methods disagree on it if two put it in opposite orders, each by more than any stated margin, and it's otherwise too close to tell if one is within that margin. Signs are counted likewise. A percentage is null where the mean size is within the margin. Agreement between methods doesn't show that they're right.", "quantities": [{"quantity": "the largest rise on the whole way from the reactants to the products, any desorption included, in eV", "methods_and_checks": ["Plane-wave PAW DFT on slabs in the DFT code, with no zero-point terms. A learned potential proposed the structures, r²SCAN+rVV10 converged them, and any other method is a single point on those. This sort of step missed our check against measurements. Against 4 measured apparent activation energies, of silanes with silica's OH and of water with Al–CH₃, with zero-point terms added, r²SCAN+rVV10 was off by 0.27 eV on average (31% of their mean size), and too low in 2. On the same structures the error was 0.26 eV (30%) in HSE06-D3(BJ), 0.28 eV (33%) in rev-vdW-DF2, 0.48 eV (56%) in RPBE. Of 5 differences over 0.3 eV between those cases, r²SCAN+rVV10 had the right sign in 3, and was off by 0.45 eV (55%) on average. One reference was measured in supercritical CO₂, and one is our slope through two measured rates. No barrier of a metal precursor, or on a nitride, was checked. As a rough test of energies, one molecule's ligand exchanges in r²SCAN+rVV10 released this share of a whole cycle's measured heat, which includes the film's condensation: 72% for Al₂O₃. RPBE has no dispersion term, so can put a state that dispersion binds, as it does a large adsorbed molecule, far too high. The methods' agreement is therefore also counted without it. A value “on a cluster” is a hybrid's on the slab, corrected to the named method on a cluster that is cut from it, and so isn't independent of that hybrid's."], "members": [{"member": "α-cristobalite SiO₂(101) with 4.9 single silanols per nm²", "note": "Its own record lists a doubt.", "r²SCAN+rVV10": 1.0, "HSE06-D3(BJ)": 1.12, "rev-vdW-DF2": 0.84, "ωB97M-V": 0.95}, {"member": "β-Si₃N₄(0001) with 6.0 NH₂ and 6.0 NH per nm²", "r²SCAN+rVV10": 1.08, "CCSD(T) on a cluster": 0.85, "HSE06-D3(BJ)": 1.21, "rev-vdW-DF2": 0.91, "RPBE": 0.51, "ωB97M-V": 0.98}], "agreement": {"margin": 0.03, "all methods but CCSD(T) on a cluster and RPBE": {"on_each_member's_sign": {"agree": 2, "disagree": 0}, "on_each_pair's_order": {"agree": 0, "disagree": 0, "too_close_to_tell": 1}}, "all methods": {"on_each_member's_sign": {"agree": 2, "disagree": 0}, "on_each_pair's_order": {"agree": 0, "disagree": 0, "too_close_to_tell": 1}}, "HSE06-D3(BJ) against r²SCAN+rVV10": {"on_each_member's_sign": {"agree": 2, "disagree": 0}, "on_each_pair's_order": {"agree": 1, "disagree": 0}, "mean_difference": 0.125, "mean_absolute_difference_as_percent_of_the_mean_size": 12.0, "mean_absolute_difference_in_changes_between_members_as_percent_of_their_mean_size": 12.5}, "rev-vdW-DF2 against r²SCAN+rVV10": {"on_each_member's_sign": {"agree": 2, "disagree": 0}, "on_each_pair's_order": {"agree": 1, "disagree": 0}, "mean_difference": -0.165, "mean_absolute_difference_as_percent_of_the_mean_size": 15.9, "mean_absolute_difference_in_changes_between_members_as_percent_of_their_mean_size": 12.5}, "ωB97M-V against r²SCAN+rVV10": {"on_each_member's_sign": {"agree": 2, "disagree": 0}, "on_each_pair's_order": {"agree": 0, "disagree": 0, "too_close_to_tell": 1}, "mean_difference": -0.075, "mean_absolute_difference_as_percent_of_the_mean_size": 7.2, "mean_absolute_difference_in_changes_between_members_as_percent_of_their_mean_size": 62.5}}}, {"quantity": "the adsorption energy, in eV", "methods_and_checks": ["Plane-wave PAW DFT on slabs in the DFT code, with no zero-point terms. A learned potential proposed the structures, r²SCAN+rVV10 converged them, and any other method is a single point on those. This sort of step missed our check against measurements. Against 4 measured apparent activation energies, of silanes with silica's OH and of water with Al–CH₃, with zero-point terms added, r²SCAN+rVV10 was off by 0.27 eV on average (31% of their mean size), and too low in 2. On the same structures the error was 0.26 eV (30%) in HSE06-D3(BJ), 0.28 eV (33%) in rev-vdW-DF2, 0.48 eV (56%) in RPBE. Of 5 differences over 0.3 eV between those cases, r²SCAN+rVV10 had the right sign in 3, and was off by 0.45 eV (55%) on average. One reference was measured in supercritical CO₂, and one is our slope through two measured rates. No barrier of a metal precursor, or on a nitride, was checked. As a rough test of energies, one molecule's ligand exchanges in r²SCAN+rVV10 released this share of a whole cycle's measured heat, which includes the film's condensation: 72% for Al₂O₃. RPBE has no dispersion term, so can put a state that dispersion binds, as it does a large adsorbed molecule, far too high. The methods' agreement is therefore also counted without it. A value “on a cluster” is a hybrid's on the slab, corrected to the named method on a cluster that is cut from it, and so isn't independent of that hybrid's."], "members": [{"member": "α-cristobalite SiO₂(101) with 4.9 single silanols per nm²", "note": "Its own record lists a doubt.", "r²SCAN+rVV10": -0.97, "CCSD(T) on a cluster": -0.86, "HSE06-D3(BJ)": -0.98, "rev-vdW-DF2": -0.84, "RPBE": -0.37, "ωB97M-V": -0.92}, {"member": "β-Si₃N₄(0001) with 6.0 NH₂ and 6.0 NH per nm²", "r²SCAN+rVV10": -0.33, "CCSD(T) on a cluster": -0.29, "HSE06-D3(BJ)": -0.34, "rev-vdW-DF2": -0.3, "RPBE": 0.0, "ωB97M-V": -0.32}], "agreement": {"margin": 0.03, "all methods but CCSD(T) on a cluster and RPBE": {"on_each_member's_sign": {"agree": 2, "disagree": 0}, "on_each_pair's_order": {"agree": 1, "disagree": 0}}, "all methods": {"on_each_member's_sign": {"agree": 1, "disagree": 0, "too_close_to_tell": 1}, "on_each_pair's_order": {"agree": 1, "disagree": 0}}, "HSE06-D3(BJ) against r²SCAN+rVV10": {"on_each_member's_sign": {"agree": 2, "disagree": 0}, "on_each_pair's_order": {"agree": 1, "disagree": 0}, "mean_difference": -0.01, "mean_absolute_difference_as_percent_of_the_mean_size": 1.5, "mean_absolute_difference_in_changes_between_members_as_percent_of_their_mean_size": 0.0}, "rev-vdW-DF2 against r²SCAN+rVV10": {"on_each_member's_sign": {"agree": 2, "disagree": 0}, "on_each_pair's_order": {"agree": 1, "disagree": 0}, "mean_difference": 0.08, "mean_absolute_difference_as_percent_of_the_mean_size": 12.3, "mean_absolute_difference_in_changes_between_members_as_percent_of_their_mean_size": 15.6}, "ωB97M-V against r²SCAN+rVV10": {"on_each_member's_sign": {"agree": 2, "disagree": 0}, "on_each_pair's_order": {"agree": 1, "disagree": 0}, "mean_difference": 0.03, "mean_absolute_difference_as_percent_of_the_mean_size": 4.6, "mean_absolute_difference_in_changes_between_members_as_percent_of_their_mean_size": 6.2}, "CCSD(T) on a cluster against r²SCAN+rVV10": {"on_each_member's_sign": {"agree": 2, "disagree": 0}, "on_each_pair's_order": {"agree": 1, "disagree": 0}, "mean_difference": 0.075, "mean_absolute_difference_as_percent_of_the_mean_size": 11.5, "mean_absolute_difference_in_changes_between_members_as_percent_of_their_mean_size": 10.9}, "RPBE against r²SCAN+rVV10": {"on_each_member's_sign": {"agree": 1, "disagree": 0, "too_close_to_tell": 1}, "on_each_pair's_order": {"agree": 1, "disagree": 0}, "mean_difference": 0.465, "mean_absolute_difference_as_percent_of_the_mean_size": 71.5, "mean_absolute_difference_in_changes_between_members_as_percent_of_their_mean_size": 42.2}}}, {"quantity": "the reaction energy, in eV", "methods_and_checks": ["Plane-wave PAW DFT on slabs in the DFT code, with no zero-point terms. A learned potential proposed the structures, r²SCAN+rVV10 converged them, and any other method is a single point on those. This sort of step missed our check against measurements. Against 4 measured apparent activation energies, of silanes with silica's OH and of water with Al–CH₃, with zero-point terms added, r²SCAN+rVV10 was off by 0.27 eV on average (31% of their mean size), and too low in 2. On the same structures the error was 0.26 eV (30%) in HSE06-D3(BJ), 0.28 eV (33%) in rev-vdW-DF2, 0.48 eV (56%) in RPBE. Of 5 differences over 0.3 eV between those cases, r²SCAN+rVV10 had the right sign in 3, and was off by 0.45 eV (55%) on average. One reference was measured in supercritical CO₂, and one is our slope through two measured rates. No barrier of a metal precursor, or on a nitride, was checked. As a rough test of energies, one molecule's ligand exchanges in r²SCAN+rVV10 released this share of a whole cycle's measured heat, which includes the film's condensation: 72% for Al₂O₃. RPBE has no dispersion term, so can put a state that dispersion binds, as it does a large adsorbed molecule, far too high. The methods' agreement is therefore also counted without it. A value “on a cluster” is a hybrid's on the slab, corrected to the named method on a cluster that is cut from it, and so isn't independent of that hybrid's."], "members": [{"member": "α-cristobalite SiO₂(101) with 4.9 single silanols per nm²", "note": "Its own record lists a doubt.", "r²SCAN+rVV10": 0.03, "CCSD(T) on a cluster": 0.01, "HSE06-D3(BJ)": 0.13, "rev-vdW-DF2": 0.0, "RPBE": 0.12, "ωB97M-V": 0.04}, {"member": "β-Si₃N₄(0001) with 6.0 NH₂ and 6.0 NH per nm²", "r²SCAN+rVV10": 0.5, "CCSD(T) on a cluster": 0.44, "HSE06-D3(BJ)": 0.61, "rev-vdW-DF2": 0.47, "RPBE": 0.5, "ωB97M-V": 0.45}], "agreement": {"margin": 0.03, "all methods but CCSD(T) on a cluster and RPBE": {"on_each_member's_sign": {"agree": 1, "disagree": 0, "too_close_to_tell": 1}, "on_each_pair's_order": {"agree": 1, "disagree": 0}}, "all methods": {"on_each_member's_sign": {"agree": 1, "disagree": 0, "too_close_to_tell": 1}, "on_each_pair's_order": {"agree": 1, "disagree": 0}}, "HSE06-D3(BJ) against r²SCAN+rVV10": {"on_each_member's_sign": {"agree": 1, "disagree": 0, "too_close_to_tell": 1}, "on_each_pair's_order": {"agree": 1, "disagree": 0}, "mean_difference": 0.105, "mean_absolute_difference_as_percent_of_the_mean_size": 39.6, "mean_absolute_difference_in_changes_between_members_as_percent_of_their_mean_size": 2.1}, "rev-vdW-DF2 against r²SCAN+rVV10": {"on_each_member's_sign": {"agree": 1, "disagree": 0, "too_close_to_tell": 1}, "on_each_pair's_order": {"agree": 1, "disagree": 0}, "mean_difference": -0.03, "mean_absolute_difference_as_percent_of_the_mean_size": 11.3, "mean_absolute_difference_in_changes_between_members_as_percent_of_their_mean_size": 0.0}, "ωB97M-V against r²SCAN+rVV10": {"on_each_member's_sign": {"agree": 1, "disagree": 0, "too_close_to_tell": 1}, "on_each_pair's_order": {"agree": 1, "disagree": 0}, "mean_difference": -0.02, "mean_absolute_difference_as_percent_of_the_mean_size": 11.3, "mean_absolute_difference_in_changes_between_members_as_percent_of_their_mean_size": 12.8}, "CCSD(T) on a cluster against r²SCAN+rVV10": {"on_each_member's_sign": {"agree": 1, "disagree": 0, "too_close_to_tell": 1}, "on_each_pair's_order": {"agree": 1, "disagree": 0}, "mean_difference": -0.04, "mean_absolute_difference_as_percent_of_the_mean_size": 15.1, "mean_absolute_difference_in_changes_between_members_as_percent_of_their_mean_size": 8.5}, "RPBE against r²SCAN+rVV10": {"on_each_member's_sign": {"agree": 1, "disagree": 0, "too_close_to_tell": 1}, "on_each_pair's_order": {"agree": 1, "disagree": 0}, "mean_difference": 0.045, "mean_absolute_difference_as_percent_of_the_mean_size": 17.0, "mean_absolute_difference_in_changes_between_members_as_percent_of_their_mean_size": 19.1}}}]}